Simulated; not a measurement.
{"material": "amorphous Si₀.₉Lu₀.₁O₁.₉₅ on Si", "family": "amorphous insulators on silicon, germanium and other cubic channels", "design": {"channel": "Si", "host": "Si", "guest": "Lu", "share": 0.1, "nitrogen": 0}, "what": "one periodic stack of amorphous Si₀.₉Lu₀.₁O₁.₉₅ and Si(001), with two interfaces", "formula": "Lu4O98Si126", "method": "A stack is periodic, with two abrupt interfaces on Si(001), and has no native oxide, interlayer, hydrogen or fixed charge. The insulator has just enough extra anions to take the electrons of the faces' cut bonds. The insulator was melted and quenched between the faces by the learned potential PET-MAD, with every mass set to 25 u, under restraints that keep the channel whole, its back bonds free of anions, the anions apart and the film unpolarised. Then r²SCAN relaxed it for up to about eight steps at one k-point, with the channel's inner planes held, and lined up the two sides by the potentials at their atoms. The insulator's edges are medians over 6 cells of the glass alone, which PET-MAD quenched and r²SCAN relaxed. They are from PBE0 with 1/ε∞ of exact exchange, in one snapshot of PET-MAD's zero-point and 300 K vibrations. The channel's edges are HSE06's at r²SCAN's lattice, with the valence edge raised as spin–orbit coupling raises r²SCAN's. The code is our DFT code, but for the channel's lattice and spin–orbit shift and the glass's ε∞, which are VASP's.", "check_against_measurements": {"summary": "This method failed its check, against internal photoemission from one group on 12 channels and photoemission from seven groups on silicon. Between channels, a change in the insulator's conduction edge over the channel's valence edge was 0.68 eV off (root mean square), where 0.5 was allowed and predicting no change gives 0.70. A change of insulator was 0.69 eV off for electrons, against 0.64, and 0.87 for holes, against 0.92. Without silica, both were about twice as far off as predicting no change. Against internal photoemission, the conduction edges of insulators other than silica lay 0.5 eV too low on silicon, on average, and 0.5 eV too high on germanium. Barriers for holes were 0.7 eV too high on average, and Al₂O₃'s and HfO₂'s on silicon 0.9 to 2.3 eV too high. Nine of the alloy channels weren't compared, SiGe among them. The channel's gap, which the barrier for electrons subtracts, is unchecked, as are the density, the permittivity and the bonds.", "properties": {}}, "caveats": ["The potential feels no long-range field, and it sets where the ions near the interface end up, and so the interface's dipole. Melting eight pairs again in r²SCAN moved their mean barriers by up to 0.7 eV, and the standard errors leave that out.", "A stack has a gap if r²SCAN gives it over 0.3 eV at its one k-point. The others are averaged in, and the mean is unsound if they are the majority.", "By our own rule, a cell is partly crystallised if its cations' strongest Bragg peak is over half a perfect crystal's. Glassy ones have 0.15 to 0.4 of it, and some lie between.", "The hybrid's gaps of these glasses can miss those of real films by about 2 eV either way. Silica's is 9.9 eV against a measured 8.9 (Afanas'ev and Stesmans, 2000)."], "against_photoemission": "This very pair wasn't compared. In the check's SiO₂ on Si, the insulator's conduction edge over the channel's valence edge is 0.11 eV below the median of 3 series of measurements (whose values span 0.2 eV), and the barrier for holes is 1.13 eV above the median of 5 series of measurements (whose values span 0.5 eV). This design may miss by another amount.", "this_stack": {"electron_barrier_ev": 2.211, "hole_barrier_ev": 5.588, "r2scan_gap_at_one_k_point_ev": 1.249}, "mean_of_all_stacks": {"electron_barrier_ev": 2.852, "hole_barrier_ev": 4.941, "percent_with_a_gap": 90.0}, "partly_crystallised": false, "strongest_bragg_peak_of_the_cations": 0.192, "mean_atom_of_the_channel_faces": {"bonds_to_insulator_anions": 2.0, "bonds_to_insulator_cations": 0.0, "bonds_along_the_face": 0.0, "share_with_under_four_bonds": 0.0}, "largest_force_left_ev_angstrom": 0.108, "quench_ps": 13.8, "structure_from_learned_potential": {"lattice_angstrom": [[10.88, 0.0, 0.0], [0.0, 10.88, 0.0], [0.0, 0.0, 31.972]], "sites_fractional": [["Si", 0.9855, 0.9637, 0.4324], ["Si", 0.2813, 0.2719, 0.425], ["Si", 0.0151, 0.5136, 0.4173], ["Si", 0.2271, 0.7057, 0.4179], ["Si", 0.5255, 0.0106, 0.4249], ["Si", 0.7271, 0.2204, 0.4248], ["Si", 0.4805, 0.483, 0.4181], ["Si", 0.7703, 0.7617, 0.4257], ["Si", 0.1285, 0.3652, 0.3819], ["Si", 0.3796, 0.1205, 0.3846], ["Si", 0.126, 0.8702, 0.3852], ["Si", 0.3705, 0.6134, 0.3744], ["Si", 0.6271, 0.3674, 0.3821], ["Si", 0.8816, 0.1151, 0.3876], ["Si", 0.6286, 0.87, 0.3821], ["Si", 0.8731, 0.6257, 0.38], ["Si", 0.997, 0.2433, 0.3418], ["Si", 0.2497, 0.9987, 0.3424], ["Si", 0.0002, 0.753, 0.3397], ["Si", 0.2417, 0.4907, 0.3366], ["Si", 0.4985, 0.2467, 0.3399], ["Si", 0.7544, 0.9987, 0.3411], ["Si", 0.4998, 0.7498, 0.3394], ["Si", 0.7478, 0.4972, 0.3401], ["Si", 0.125, 0.125, 0.2978], ["Si", 0.375, 0.375, 0.2978], ["Si", 0.125, 0.625, 0.2978], ["Si", 0.375, 0.875, 0.2978], ["Si", 0.625, 0.125, 0.2978], ["Si", 0.875, 0.375, 0.2978], ["Si", 0.625, 0.625, 0.2978], ["Si", 0.875, 0.875, 0.2978], ["Si", 0.0, 0.0, 0.2552], ["Si", 0.25, 0.25, 0.2552], ["Si", 0.0, 0.5, 0.2552], ["Si", 0.25, 0.75, 0.2552], ["Si", 0.5, 0.0, 0.2552], ["Si", 0.75, 0.25, 0.2552], ["Si", 0.5, 0.5, 0.2552], ["Si", 0.75, 0.75, 0.2552], ["Si", 0.125, 0.375, 0.2127], ["Si", 0.375, 0.125, 0.2127], ["Si", 0.125, 0.875, 0.2127], ["Si", 0.375, 0.625, 0.2127], ["Si", 0.625, 0.375, 0.2127], ["Si", 0.875, 0.125, 0.2127], ["Si", 0.625, 0.875, 0.2127], ["Si", 0.875, 0.625, 0.2127], ["Si", 0.0, 0.25, 0.1701], ["Si", 0.25, 0.0, 0.1701], ["Si", 0.0, 0.75, 0.1701], ["Si", 0.25, 0.5, 0.1701], ["Si", 0.5, 0.25, 0.1701], ["Si", 0.75, 0.0, 0.1701], ["Si", 0.5, 0.75, 0.1701], ["Si", 0.75, 0.5, 0.1701], ["Si", 0.125, 0.125, 0.1276], ["Si", 0.375, 0.375, 0.1276], ["Si", 0.125, 0.625, 0.1276], ["Si", 0.375, 0.875, 0.1276], ["Si", 0.625, 0.125, 0.1276], ["Si", 0.875, 0.375, 0.1276], ["Si", 0.625, 0.625, 0.1276], ["Si", 0.875, 0.875, 0.1276], ["Si", 0.9987, 0.0026, 0.084], ["Si", 0.2476, 0.2543, 0.0848], ["Si", 0.9965, 0.5051, 0.0852], ["Si", 0.2475, 0.7532, 0.0845], ["Si", 0.5029, 0.0011, 0.0849], ["Si", 0.7494, 0.2535, 0.0857], ["Si", 0.4955, 0.5062, 0.0838], ["Si", 0.7464, 0.7552, 0.0829], ["Si", 0.1307, 0.39, 0.0433], ["Si", 0.3786, 0.1313, 0.0446], ["Si", 0.1291, 0.8849, 0.0409], ["Si", 0.3678, 0.6292, 0.0401], ["Si", 0.6302, 0.3861, 0.0438], ["Si", 0.8759, 0.1322, 0.0422], ["Si", 0.6296, 0.8868, 0.0381], ["Si", 0.8721, 0.6305, 0.0409], ["Si", 0.9913, 0.2778, 0.0045], ["Si", 0.2858, 0.9859, 0.0006], ["Si", 0.0112, 0.7473, 0.0013], ["Si", 0.2152, 0.5366, 0.9941], ["Si", 0.5132, 0.2523, 0.0045], ["Si", 0.7246, 0.053, 0.9958], ["Si", 0.481, 0.7725, 0.001], ["Si", 0.7776, 0.4772, 0.9979], ["O", 0.2029, 0.1788, 0.8021], ["Si", 0.4861, 0.7096, 0.5697], ["O", 0.1208, 0.6079, 0.4368], ["Si", 0.6258, 0.7298, 0.6851], ["O", 0.9319, 0.9148, 0.5565], ["Si", 0.3627, 0.8348, 0.8794], ["O", 0.4417, 0.2612, 0.6091], ["Si", 0.3451, 0.5872, 0.6388], ["O", 0.8125, 0.432, 0.8709], ["O", 0.4951, 0.0764, 0.8228], ["O", 0.0938, 0.4794, 0.6708], ["Si", 0.636, 0.0429, 0.8276], ["Si", 0.639, 0.9327, 0.5769], ["O", 0.5284, 0.572, 0.4538], ["Si", 0.3414, 0.3207, 0.6413], ["Si", 0.6968, 0.4644, 0.903], ["Lu", 0.3288, 0.0339, 0.7974], ["O", 0.9599, 0.7785, 0.8008], ["O", 0.2494, 0.0585, 0.9582], ["Si", 0.0898, 0.2524, 0.7837], ["O", 0.9193, 0.4022, 0.7226], ["O", 0.9608, 0.7585, 0.7179], ["Si", 0.7562, 0.5321, 0.645], ["O", 0.1604, 0.9618, 0.5507], ["Si", 0.0504, 0.2427, 0.9105], ["Si", 0.1247, 0.4725, 0.6206], ["O", 0.9459, 0.8134, 0.961], ["Si", 0.1533, 0.2882, 0.508], ["Si", 0.8964, 0.3523, 0.4866], ["O", 0.3564, 0.7504, 0.7545], ["O", 0.5399, 0.6932, 0.8046], ["O", 0.7477, 0.7539, 0.7622], ["Si", 0.7314, 0.7285, 0.5247], ["O", 0.8583, 0.4157, 0.5298], ["O", 0.5111, 0.8281, 0.685], ["O", 0.9294, 0.0785, 0.6171], ["O", 0.006, 0.0395, 0.6914], ["O", 0.3539, 0.0612, 0.5769], ["O", 0.4148, 0.1792, 0.9077], ["O", 0.3144, 0.5966, 0.822], ["Si", 0.88, 0.8148, 0.9159], ["O", 0.1616, 0.0919, 0.6238], ["Si", 0.6722, 0.7559, 0.8067], ["O", 0.3834, 0.4548, 0.6572], ["O", 0.8789, 0.6089, 0.6586], ["O", 0.9527, 0.7195, 0.8857], ["O", 0.2964, 0.726, 0.4622], ["O", 0.1102, 0.6439, 0.9868], ["Si", 0.895, 0.9374, 0.6045], ["Lu", 0.2067, 0.6255, 0.5132], ["O", 0.0251, 0.2584, 0.6677], ["O", 0.1799, 0.4323, 0.5139], ["O", 0.7231, 0.7217, 0.4736], ["O", 0.9965, 0.3274, 0.8152], ["Lu", 0.2545, 0.5416, 0.8847], ["O", 0.9908, 0.1562, 0.7638], ["O", 0.0111, 0.4958, 0.588], ["O", 0.7984, 0.1783, 0.7149], ["Si", 0.8916, 0.752, 0.6731], ["O", 0.0113, 0.2626, 0.4928], ["O", 0.6105, 0.1473, 0.9881], ["O", 0.2839, 0.7283, 0.8993], ["O", 0.5477, 0.1597, 0.7199], ["O", 0.8738, 0.8645, 0.4354], ["O", 0.5504, 0.6407, 0.7186], ["O", 0.4563, 0.3317, 0.9661], ["O", 0.8451, 0.6543, 0.5457], ["Si", 0.4257, 0.7267, 0.7114], ["O", 0.3757, 0.7113, 0.5363], ["O", 0.7697, 0.4862, 0.598], ["O", 0.048, 0.3846, 0.8907], ["O", 0.7451, 0.5052, 0.9493], ["O", 0.7815, 0.047, 0.9488], ["Si", 0.0494, 0.8986, 0.525], ["O", 0.054, 0.2362, 0.9605], ["O", 0.3824, 0.8783, 0.9853], ["O", 0.5872, 0.0721, 0.5789], ["Si", 0.7887, 0.3453, 0.7132], ["O", 0.8646, 0.9579, 0.7507], ["Si", 0.9171, 0.6848, 0.8382], ["O", 0.3814, 0.3805, 0.4347], ["O", 0.3339, 0.2326, 0.6822], ["O", 0.6657, 0.898, 0.8208], ["Si", 0.6007, 0.7201, 0.9151], ["O", 0.6006, 0.6636, 0.5391], ["Si", 0.0523, 0.3689, 0.7017], ["Si", 0.2903, 0.1, 0.9117], ["Si", 0.9523, 0.4198, 0.8522], ["Si", 0.8854, 0.8118, 0.7581], ["O", 0.7089, 0.0873, 0.8693], ["Si", 0.418, 0.1135, 0.6974], ["Si", 0.6639, 0.1885, 0.7475], ["O", 0.172, 0.1745, 0.8933], ["O", 0.9865, 0.5539, 0.8326], ["Si", 0.3892, 0.7052, 0.8026], ["O", 0.6246, 0.1181, 0.4385], ["O", 0.6992, 0.8737, 0.5339], ["O", 0.882, 0.3721, 0.9916], ["O", 0.3263, 0.6789, 0.6775], ["O", 0.525, 0.8422, 0.5879], ["O", 0.9209, 0.1818, 0.895], ["O", 0.4817, 0.9281, 0.4632], ["Si", 0.8769, 0.5162, 0.5652], ["O", 0.2187, 0.5855, 0.6106], ["O", 0.3548, 0.8377, 0.8266], ["Si", 0.0366, 0.1193, 0.6494], ["O", 0.5415, 0.7012, 0.9612], ["O", 0.7352, 0.7834, 0.9205], ["O", 0.7545, 0.8036, 0.6839], ["O", 0.3902, 0.4134, 0.8866], ["O", 0.7487, 0.9234, 0.61], ["O", 0.1331, 0.3364, 0.7423], ["O", 0.702, 0.117, 0.7881], ["Si", 0.9202, 0.079, 0.7303], ["Si", 0.4643, 0.1127, 0.6051], ["O", 0.7681, 0.6799, 0.836], ["O", 0.7805, 0.2785, 0.4681], ["O", 0.21, 0.3483, 0.6168], ["O", 0.4517, 0.6189, 0.6063], ["O", 0.3506, 0.0341, 0.732], ["O", 0.9321, 0.4643, 0.4558], ["O", 0.3127, 0.9766, 0.8841], ["O", 0.9534, 0.8343, 0.6363], ["O", 0.0746, 0.7566, 0.517], ["O", 0.7344, 0.4061, 0.6718], ["O", 0.647, 0.6302, 0.6474], ["O", 0.6865, 0.3375, 0.7496], ["O", 0.5099, 0.8146, 0.8901], ["O", 0.6121, 0.3421, 0.9043], ["Lu", 0.484, 0.7424, 0.4791], ["Si", 0.8237, 0.0694, 0.9008], ["O", 0.8969, 0.9431, 0.8907], ["Si", 0.4641, 0.321, 0.9148], ["O", 0.4632, 0.0573, 0.6522], ["O", 0.2452, 0.4875, 0.9492], ["O", 0.1716, 0.2036, 0.5492], ["Si", 0.2084, 0.0817, 0.5747], ["O", 0.0298, 0.9765, 0.481], ["O", 0.2334, 0.2252, 0.4702], ["O", 0.6151, 0.5872, 0.8917]]}, "structure_after_r2scan": {"lattice_angstrom": [[10.88, 0.0, 0.0], [0.0, 10.88, 0.0], [0.0, 0.0, 31.972]], "sites_fractional": [["Si", 0.9798, 0.9623, 0.4324], ["Si", 0.2825, 0.2743, 0.4257], ["Si", 0.0182, 0.5141, 0.4185], ["Si", 0.2286, 0.7118, 0.4165], ["Si", 0.5273, 0.0141, 0.4263], ["Si", 0.7272, 0.2225, 0.4242], ["Si", 0.4777, 0.4861, 0.4189], ["Si", 0.769, 0.7586, 0.4267], ["Si", 0.1285, 0.3649, 0.3828], ["Si", 0.3802, 0.1219, 0.3856], ["Si", 0.1225, 0.8727, 0.3851], ["Si", 0.3703, 0.6145, 0.3742], ["Si", 0.6255, 0.3702, 0.383], ["Si", 0.8802, 0.1151, 0.3878], ["Si", 0.6269, 0.8692, 0.3837], ["Si", 0.8735, 0.6239, 0.3812], ["Si", 0.9971, 0.2433, 0.3418], ["Si", 0.2501, 0.0002, 0.3423], ["Si", 0.9989, 0.752, 0.3398], ["Si", 0.2412, 0.4906, 0.3367], ["Si", 0.4987, 0.2478, 0.3402], ["Si", 0.7534, 0.9969, 0.3414], ["Si", 0.5004, 0.7505, 0.3394], ["Si", 0.7477, 0.4968, 0.3402], ["Si", 0.125, 0.125, 0.2978], ["Si", 0.375, 0.375, 0.2978], ["Si", 0.125, 0.625, 0.2978], ["Si", 0.375, 0.875, 0.2978], ["Si", 0.625, 0.125, 0.2978], ["Si", 0.875, 0.375, 0.2978], ["Si", 0.625, 0.625, 0.2978], ["Si", 0.875, 0.875, 0.2978], ["Si", 0.0, 0.0, 0.2552], ["Si", 0.25, 0.25, 0.2552], ["Si", 0.0, 0.5, 0.2552], ["Si", 0.25, 0.75, 0.2552], ["Si", 0.5, 0.0, 0.2552], ["Si", 0.75, 0.25, 0.2552], ["Si", 0.5, 0.5, 0.2552], ["Si", 0.75, 0.75, 0.2552], ["Si", 0.125, 0.375, 0.2127], ["Si", 0.375, 0.125, 0.2127], ["Si", 0.125, 0.875, 0.2127], ["Si", 0.375, 0.625, 0.2127], ["Si", 0.625, 0.375, 0.2127], ["Si", 0.875, 0.125, 0.2127], ["Si", 0.625, 0.875, 0.2127], ["Si", 0.875, 0.625, 0.2127], ["Si", 0.0, 0.25, 0.1701], ["Si", 0.25, 0.0, 0.1701], ["Si", 0.0, 0.75, 0.1701], ["Si", 0.25, 0.5, 0.1701], ["Si", 0.5, 0.25, 0.1701], ["Si", 0.75, 0.0, 0.1701], ["Si", 0.5, 0.75, 0.1701], ["Si", 0.75, 0.5, 0.1701], ["Si", 0.125, 0.125, 0.1276], ["Si", 0.375, 0.375, 0.1276], ["Si", 0.125, 0.625, 0.1276], ["Si", 0.375, 0.875, 0.1276], ["Si", 0.625, 0.125, 0.1276], ["Si", 0.875, 0.375, 0.1276], ["Si", 0.625, 0.625, 0.1276], ["Si", 0.875, 0.875, 0.1276], ["Si", 0.9997, 0.0007, 0.0846], ["Si", 0.2485, 0.2525, 0.0854], ["Si", 0.9969, 0.5032, 0.0856], ["Si", 0.2483, 0.7513, 0.085], ["Si", 0.5031, 0.0002, 0.0854], ["Si", 0.7501, 0.252, 0.0862], ["Si", 0.4964, 0.5045, 0.0845], ["Si", 0.7474, 0.7536, 0.0836], ["Si", 0.1306, 0.3859, 0.044], ["Si", 0.377, 0.128, 0.045], ["Si", 0.1278, 0.8809, 0.0417], ["Si", 0.3683, 0.6257, 0.0409], ["Si", 0.6287, 0.3824, 0.0445], ["Si", 0.8756, 0.1285, 0.0431], ["Si", 0.6301, 0.8842, 0.0392], ["Si", 0.8703, 0.6267, 0.0414], ["Si", 0.9899, 0.2741, 0.0063], ["Si", 0.2854, 0.979, 0.0025], ["Si", 0.0124, 0.7407, 0.0029], ["Si", 0.2163, 0.5321, 0.9968], ["Si", 0.5138, 0.246, 0.0058], ["Si", 0.7241, 0.0474, 0.9983], ["Si", 0.4821, 0.769, 0.0033], ["Si", 0.7768, 0.4713, 0.9995], ["O", 0.1946, 0.1674, 0.804], ["Si", 0.4765, 0.6919, 0.5695], ["O", 0.1266, 0.6092, 0.4373], ["Si", 0.6215, 0.7212, 0.6857], ["O", 0.9205, 0.9082, 0.5565], ["Si", 0.3624, 0.8249, 0.8816], ["O", 0.4305, 0.2458, 0.6123], ["Si", 0.3397, 0.5735, 0.6407], ["O", 0.8088, 0.4231, 0.8732], ["O", 0.4917, 0.0608, 0.8254], ["O", 0.0824, 0.4684, 0.674], ["Si", 0.6333, 0.0288, 0.8301], ["Si", 0.6258, 0.9163, 0.578], ["O", 0.5213, 0.5785, 0.4547], ["Si", 0.332, 0.308, 0.6444], ["Si", 0.6909, 0.4556, 0.9046], ["Lu", 0.3222, 0.0215, 0.8013], ["O", 0.9596, 0.7655, 0.8016], ["O", 0.245, 0.0474, 0.9595], ["Si", 0.0805, 0.2395, 0.7856], ["O", 0.9077, 0.3924, 0.7261], ["O", 0.9575, 0.7479, 0.7184], ["Si", 0.7474, 0.5215, 0.6465], ["O", 0.1463, 0.9598, 0.5518], ["Si", 0.0464, 0.2316, 0.9128], ["Si", 0.1155, 0.4628, 0.6237], ["O", 0.9464, 0.8052, 0.9622], ["Si", 0.1543, 0.2855, 0.509], ["Si", 0.8997, 0.3525, 0.4873], ["O", 0.3561, 0.7364, 0.7568], ["O", 0.5397, 0.6803, 0.8068], ["O", 0.7465, 0.7386, 0.7639], ["Si", 0.7238, 0.716, 0.5255], ["O", 0.8544, 0.4091, 0.531], ["O", 0.5068, 0.8189, 0.6878], ["O", 0.9103, 0.0658, 0.6197], ["O", 0.9977, 0.031, 0.6931], ["O", 0.3407, 0.0431, 0.5823], ["O", 0.4113, 0.1667, 0.9096], ["O", 0.3142, 0.5844, 0.8244], ["Si", 0.8808, 0.805, 0.9172], ["O", 0.1437, 0.0886, 0.6243], ["Si", 0.6721, 0.7427, 0.8085], ["O", 0.3772, 0.4414, 0.6598], ["O", 0.8697, 0.5976, 0.6608], ["O", 0.955, 0.711, 0.8867], ["O", 0.2948, 0.7397, 0.4611], ["O", 0.111, 0.6381, 0.9878], ["Si", 0.8829, 0.9249, 0.6047], ["Lu", 0.1994, 0.623, 0.5075], ["O", 0.0043, 0.2495, 0.6694], ["O", 0.1781, 0.4296, 0.5161], ["O", 0.7249, 0.7114, 0.4747], ["O", 0.9894, 0.3151, 0.8175], ["Lu", 0.2508, 0.5299, 0.8876], ["O", 0.9809, 0.1426, 0.7667], ["O", 0.0021, 0.4858, 0.5915], ["O", 0.789, 0.1675, 0.7174], ["Si", 0.8861, 0.7413, 0.6739], ["O", 0.0113, 0.2595, 0.4952], ["O", 0.6121, 0.143, 0.9887], ["O", 0.2842, 0.7187, 0.9017], ["O", 0.5384, 0.1486, 0.7235], ["O", 0.8684, 0.8637, 0.4385], ["O", 0.5504, 0.6299, 0.7197], ["O", 0.4549, 0.3228, 0.967], ["O", 0.8358, 0.6457, 0.5496], ["Si", 0.4242, 0.7141, 0.7135], ["O", 0.3681, 0.6993, 0.5357], ["O", 0.7636, 0.4707, 0.6002], ["O", 0.0442, 0.3734, 0.8929], ["O", 0.7382, 0.4961, 0.9509], ["O", 0.7808, 0.0337, 0.9511], ["Si", 0.0391, 0.8957, 0.5246], ["O", 0.0528, 0.2276, 0.9627], ["O", 0.3838, 0.8738, 0.9865], ["O", 0.5747, 0.0556, 0.5821], ["Si", 0.7779, 0.3355, 0.7158], ["O", 0.8596, 0.9445, 0.7525], ["Si", 0.9172, 0.6737, 0.8397], ["O", 0.3792, 0.3845, 0.4372], ["O", 0.3245, 0.2201, 0.6855], ["O", 0.6653, 0.8849, 0.8224], ["Si", 0.6, 0.7118, 0.9173], ["O", 0.5942, 0.6493, 0.54], ["Si", 0.0388, 0.3575, 0.7038], ["Si", 0.2857, 0.0891, 0.9133], ["Si", 0.9481, 0.4086, 0.8546], ["Si", 0.883, 0.7984, 0.7591], ["O", 0.7045, 0.0739, 0.8719], ["Si", 0.4092, 0.102, 0.7008], ["Si", 0.6555, 0.1771, 0.7505], ["O", 0.1668, 0.1623, 0.8949], ["O", 0.9845, 0.5416, 0.8346], ["Si", 0.3893, 0.6924, 0.8049], ["O", 0.6261, 0.1217, 0.4402], ["O", 0.685, 0.8607, 0.5345], ["O", 0.8836, 0.3697, 0.9916], ["O", 0.3263, 0.6659, 0.6795], ["O", 0.5138, 0.8239, 0.5894], ["O", 0.9162, 0.1717, 0.8975], ["O", 0.4838, 0.9365, 0.4661], ["Si", 0.8698, 0.5064, 0.5673], ["O", 0.2094, 0.5756, 0.6156], ["O", 0.3554, 0.8246, 0.8289], ["Si", 0.0197, 0.111, 0.6505], ["O", 0.5433, 0.6956, 0.9637], ["O", 0.7363, 0.7717, 0.9213], ["O", 0.7499, 0.7941, 0.6859], ["O", 0.3825, 0.3969, 0.8871], ["O", 0.7374, 0.9037, 0.6105], ["O", 0.1213, 0.3219, 0.7437], ["O", 0.6969, 0.1047, 0.7906], ["Si", 0.9117, 0.0673, 0.7322], ["Si", 0.4533, 0.0974, 0.6086], ["O", 0.7683, 0.668, 0.838], ["O", 0.7846, 0.2845, 0.4665], ["O", 0.1998, 0.3377, 0.621], ["O", 0.4424, 0.6005, 0.6062], ["O", 0.3429, 0.0217, 0.7356], ["O", 0.9451, 0.4694, 0.4602], ["O", 0.3081, 0.9659, 0.8851], ["O", 0.9449, 0.8233, 0.6366], ["O", 0.0671, 0.754, 0.5171], ["O", 0.7232, 0.3989, 0.6749], ["O", 0.6404, 0.623, 0.6475], ["O", 0.6773, 0.3259, 0.7527], ["O", 0.5094, 0.808, 0.8926], ["O", 0.607, 0.3329, 0.9045], ["Lu", 0.48, 0.7494, 0.4798], ["Si", 0.8207, 0.0578, 0.9031], ["O", 0.8953, 0.9334, 0.8918], ["Si", 0.4601, 0.309, 0.9159], ["O", 0.4556, 0.0448, 0.6562], ["O", 0.2488, 0.4818, 0.9518], ["O", 0.1778, 0.2013, 0.5503], ["Si", 0.1984, 0.0765, 0.576], ["O", 0.024, 0.9767, 0.4815], ["O", 0.2342, 0.2251, 0.4709], ["O", 0.6094, 0.579, 0.8935]]}, "definitions": "The barrier for holes is the channel's valence edge less the insulator's, and that for electrons is the insulator's conduction edge less the channel's. By our own rule, the glass's valence edge passes over one filled level for every 20 anions, which in oxides usually puts it 0.2 to 0.7 eV under the highest, and with nitrogen can put it further. Its conduction edge passes over up to as many empty levels that are spread over fewer than ten atoms.", "run_times": ["r²SCAN and HSE06 on the channel's crystal in our DFT code (8 atoms): 26 s on 16 vCPUs (Intel Xeon).", "melt, quench and vibrations of the glass with PET-MAD, 6 runs (115 atoms): 2,272 to 2,447 s each on 4 vCPUs (AMD EPYC).", "r²SCAN relaxation of the glass in our DFT code, 6 runs (115 atoms): 280 to 426 s each on 16 vCPUs (AMD EPYC, Intel Xeon).", "levels of the glass in our DFT code, once with HSE06 and twice with dielectric-dependent PBE0, 6 runs (115 atoms): 407 to 612 s each on 16 vCPUs (AMD EPYC, Intel Xeon).", "melt and quench of the insulator on the channel with PET-MAD, 10 runs (228 atoms): 899 to 1,506 s each on 16 vCPUs (AMD EPYC, Intel Xeon).", "r²SCAN relaxation of the stack in our DFT code, 10 runs (228 atoms): 119 to 189 s each on 16 vCPUs (AMD EPYC, Intel Xeon)."]}